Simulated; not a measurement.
{"formula": "MnPd6As", "space_group": "P4/mmm", "property": "orbital make-up of the electronic states", "method": {"name": "r²SCAN, with Löwdin's projections of the states", "program": "our DFT code", "known_error": "In our tests on 61 crystals, our DFT code and VASP agreed within 0.05 eV on a centre and 1 point on a share nine times in ten, but another choice of orbitals often changes a share by 10 to 60% of itself, and typically moves a centre by 0.1 eV, or by 0.3 for an early metal's d and 0.7 for a metal's p."}, "notes": ["Our DFT code projects the states on free atoms' orbitals, made orthogonal by Löwdin's method, and our own script averages over energy, so counts and shares are approximate.", "A shell's centre is the mean energy of the middle 80% of its filled states, over all its element's atoms, and its marks are the means around their 10% and 90% points. Its count includes its share of the bonds, so a formally empty shell has one too.", "Energies are from the Fermi level, and states are counted down to −12 eV, or −17 for As 4s and As 4p. A shell may have gaps between its marks, so its centre is a mean and needn't be a level. Weight in a distant band can pull a mark far out, and the centre too.", "Densities of states are of both spins, and are converged to about 5%, except beside narrow peaks and in dips. Those at the Fermi level are averaged over about 0.1 eV, so beside a steep edge they take in its tail.", "The rest of the states lies in shells that aren't named, such as most elements' outer s, or in no orbital, as between the atoms. Most metals' empty p shells aren't projected on, so their neighbours' counts and shares take in part of that weight.", "The remaining notes are on the crystal's structure and ground state.", "r²SCAN can give a metal moments that are too large, or that the real one lacks, and can choose the wrong order."], "values": {"filled_shells": {"Mn 3d": {"electrons_per_atom": 5.4, "centre_eV": -2.94, "lower_mark_eV": -4.6, "upper_mark_eV": -1.1}, "Pd 4d": {"electrons_per_atom": 9.3, "centre_eV": -2.75, "lower_mark_eV": -4.8, "upper_mark_eV": -0.9}, "As 4s": {"electrons_per_atom": 1.8, "centre_eV": -11.2, "lower_mark_eV": -12.7, "upper_mark_eV": -1.8}, "As 4p": {"electrons_per_atom": 3.2, "centre_eV": -4.9, "lower_mark_eV": -6.4, "upper_mark_eV": -1.4}}, "states_at_the_fermi_level_per_eV_per_atom": 0.59, "mean_states_per_eV_per_atom_in_ranges_from_the_fermi_level": {"−1.5 to 0 eV": 1.25, "−0.3 to 0 eV": 0.81, "0 to 0.3 eV": 0.43, "0 to 1.5 eV": 0.41}, "shares_at_the_fermi_level_percent": {"Pd 4d": 77, "As 4p": 6, "Mn 3d": 3, "the rest": 14}, "states_at_the_fermi_level_per_eV_per_atom_of_its_element": {"Mn 3d": 0.13, "Pd 4d": 0.6, "As 4s": 0.017, "As 4p": 0.28}}, "structure": {"cell": {"a": 3.9, "c": 7.873}, "sites": [["Mn", "1a", 0, 0, 0], ["Pd", "1c", 0.5, 0.5, 0], ["Pd", "1d", 0.5, 0.5, 0.5], ["Pd", "4i", 0, 0.5, 0.2507], ["As", "1b", 0, 0, 0.5]], "relaxed_in": "r²SCAN", "starting_structure": "a calculated one from the Alexandria database"}, "ground_state": {"method": "r²SCAN", "program": "our DFT code", "energy_above_hull_meV_per_atom": 105, "magnetic_order": "ferromagnetic"}, "notes_on_the_results": {"notes": ["Within 1.5 eV of the Fermi level the density of states, per eV and atom and averaged over about 0.1 eV, is highest (2.25) at the lower end of that range. Within 1.5 eV of the Fermi level it is lowest (0.31) at +0.30 eV."]}, "run_times": {"this_property": ["Our DFT code, r²SCAN single point with density of states (8 atoms, 405 k-points, 2,601-point k-mesh for the density of states, spin-polarised): 32 s on 16 vCPUs (AMD EPYC)."]}}